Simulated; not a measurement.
{"fragment": "Ru(CH2C(CH)CH2)", "formula": "RuC4H5", "face": "CsCl-type RuSi(110)", "about": "Part of a network of reactions for the thermal atomic layer deposition of RuSi on itself. The slab was cut from the crystal at rev-vdW-DF2's lattice (a = 2.931 Å), and is 6.3 Å thick, with its lowest 50% of atoms held and Ru and Si outermost. In rev-vdW-DF2 it had the lowest surface energy of 8 endings of 5 low-index faces that aren't polar, each in its smallest cell, at chemical potentials midway between those of the film's equilibria with its two neighbouring solids. In rev-vdW-DF2's tests of this slab with Cl, CO and an adatom, a finer k-mesh than the energies' moved an energy of adsorption by up to 0.03 eV (1.5%), a wider cell (where the site was the same) by 0.02 eV (1.1%), and more held layers by 0.04 eV (2.2%), where the percentages are of those energies' mean size. The film is taken to be this form of the crystal, though it may grow in another, or be amorphous.", "method": "Plane-wave PAW DFT. rev-vdW-DF2 made the structures and vibrations, from starts that learned potentials proposed, and r²SCAN+rVV10, optB88-vdW and RPBE are single points on those structures. optB88-vdW is close kin to rev-vdW-DF2, so their agreement shows little, and RPBE has no dispersion, so it binds large fragments too weakly. A star marks what is adsorbed. Each fragment is alone in its cell on a clean face, where a film that grows is crowded and rough. Energies are electronic, with no zero-point energy unless they say so. The slab is Ru32Si32, with its lowest 32 atoms held, in a cell of 0.97 nm² by 22.5 Å, with a dipole correction. Its k-mesh is 2×2 shifted for structures and 3×3 for energies, which are extrapolated from a Gaussian smearing of 0.2 eV. Each energy had a search for lower electronic states. rev-vdW-DF2's also tested for a magnet, and the other methods have spin only where it found one. Free molecules and solids were relaxed in rev-vdW-DF2 too, in cells and meshes of their own, and each method has one cutoff for them and the slab. Atoms count as bonded within 1.22 times the sum of their covalent radii plus 0.1 Å, and hollows of different stacking aren't told apart. Wavenumbers are with the slab held still, so by the reduced mass the stretch of a bond to one of its atoms is too low, by up to about half where that atom is much the lighter.", "search": "The learned potential PET-MAD relaxed 112 starts, which were made by docking it at random sites. It then tried 96 changes to the lowest. Another learned potential relaxed 144 more starts. DFT relaxed 2 of the proposed structures.", "known_errors": ["Against 9 binding energies of H, O and small molecules on Ru, Rh and Ir, derived from measurements, the mean absolute error was 0.33 eV (29% of the mean size) in rev-vdW-DF2, 0.49 (43%) in r²SCAN+rVV10, 0.33 (29%) in optB88-vdW and 0.29 (25%) in RPBE. In rev-vdW-DF2, all of them were too strong. RPBE's error is mostly that of NH₃ and two alkanes, which it binds too weakly or not at all. In rev-vdW-DF2, 7 differences between them of over 0.2 eV (0.61 on average) were 25% off, and 100% had the right sign. So rev-vdW-DF2 missed our pass mark (0.2 eV and 25%, with differences under 50% off and 85% right in sign). Trends between faces are barely tested. No measured case had a halogen, a precursor or a large ligand, or was on Mo or a compound.", "In all 26 whole reactions that were checked against tabulated enthalpies (of metal halides, carbonyls and RuO₄), all four methods put the way from the gaseous precursor to the film too far uphill, by a mean 1.6 to 1.9 eV a molecule (47% to 57% of the mean size). Their spread doesn't show this error, and how it's shared among the steps is unknown.", "A random 75 early fragments were searched again, about three times as hard and from another seed. In rev-vdW-DF2 that found a state over 0.1 eV lower (3% of a mean formation energy) in 6 of them, by at most 0.8 eV. The larger ones among them had had about 50 to 65 starts on PET-MAD, where later ones have 112."], "formation_energy_eV": {"reaction": "Ru(solid) + 4 CH4(g) → Ru(CH2C(CH)CH2)* + 5.5 H2(g)", "rev-vdW-DF2": 4.96, "r²SCAN+rVV10": 5.39, "optB88-vdW": 4.96, "RPBE": 6.19, "range": "1.23 eV, 23% of their mean size (0.43 eV without RPBE)", "signs": "agree"}, "in_rev-vdW-DF2": {"bonded": "Ru to 2 Ru and 2 Si; C to 1 Ru (×2)", "bonds_to_the_slab_Å": {"Ru1–Si(s)": [2.25, 2.4], "Ru1–Ru(s)": [2.73, 2.81], "C2–Ru(s)": [2.05], "C5–Ru(s)": [2.22]}, "own_bonds_Å": {"Ru1–C2": 2.1, "Ru1–C4": 2.16, "C2–C4": 1.45, "C4–C5": 1.49, "Ru1–C8": 2.18, "C4–C8": 1.43}, "bader_charge_e": -0.75, "bader_charges_e": {"Ru1": -0.22, "C2": -0.29, "C4": -0.04, "C5": -0.15, "C8": -0.17}, "work_function_eV": {"clean": 5.14, "with_it": 4.6}, "d_band_centre_of_the_bonded_atoms_when_clean_eV": -1.33, "largest_move_of_a_slab_atom_Å": 0.22, "wavenumbers_cm-1": "104 129 141 185 225 286 318 374 440 495 573 605 644 681 769 835 857 953 1010 1065 1093 1282 1303 1397 1421 2936 2994 3002 3005 3083", "poses_and_their_eV_above_it_on_the_structures_mesh": [["Ru to 2 Ru and 2 Si; C to 1 Ru (×2)", 0.0], ["Ru to 2 Ru and 2 Si; C to 1 Ru and 1 Si; C to 1 Ru", 0.42]], "structure_Å": "Ru1 0.00 0.00 1.66; C2 -1.60 1.33 1.97; H3 -1.35 2.20 2.59; C4 -1.94 0.07 2.59; C5 -3.04 -0.83 2.14; H6 -2.93 -1.83 2.59; H7 -4.00 -0.42 2.48; C8 -0.98 -0.27 3.59; H9 -0.96 -1.28 4.01; H10 -0.55 0.52 4.22; Si(s) 1.01 1.51 0.08; Si(s) -0.89 -1.21 -0.02; Ru(s) -1.68 1.44 -0.07; Ru(s) 1.79 -0.99 -0.15; Ru(s) -3.36 -1.00 -0.05"}, "run_times": ["a search for a fragment's poses with the learned potential PET-MAD (74 atoms): 771 s on 16 vCPUs (AMD EPYC).", "relaxations with a learned potential, and not DFT (74 atoms): 23 s on one shared H100.", "rev-vdW-DF2 relaxation of a slab, 3 runs (64 to 74 atoms): 22 to 123 s each on 16 vCPUs (AMD EPYC).", "rev-vdW-DF2 single point on a slab, with a search for lower electronic states, 3 runs (64 to 74 atoms): 13 to 168 s each on 16 vCPUs (AMD EPYC).", "r²SCAN+rVV10 single point on a slab, with a search for lower electronic states, 2 runs (64 to 74 atoms): 57 to 78 s each on 16 vCPUs (AMD EPYC).", "optB88-vdW single point on a slab, with a search for lower electronic states, 2 runs (64 to 74 atoms): 25 to 56 s each on 16 vCPUs (AMD EPYC).", "RPBE single point on a slab, with a search for lower electronic states, 2 runs (64 to 74 atoms): 15 to 33 s each on 16 vCPUs (AMD EPYC).", "rev-vdW-DF2 force constants of an adsorbate by finite differences in the DFT code, 2 runs (74 atoms): 231 to 364 s each on 16 vCPUs (AMD EPYC)."]}